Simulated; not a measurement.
{"formula": "Nd2Te3", "space_group": "Pnma", "property": "relaxed structure and ground state", "method": {"name": "HSEsol", "program": "our DFT code", "in_general": "The crystal is relaxed with density functional theory in our DFT code, a plane-wave PAW code, using HSEsol, a hybrid of PBEsol with a quarter of exact exchange at short range, with spin. DFT starts from a learned potential's guess (PET-MAD or PET-OMat) where that lies near the starting structure, and from the starting structure too where the guess goes far. A few collinear magnetic orders are tried wherever a moment survives, and the relaxation keeps the starting symmetry unless such an order lowers it. All this is at 0 K, for perfectly ordered crystals, without zero-point energy, spin–orbit coupling, a Hubbard U or long-range dispersion forces. Here r²SCAN relaxes each crystal first and searches its magnetic orders. HSEsol then relaxes it again on a coarser k-mesh, and its energy is corrected to the usual mesh by the change that r²SCAN shows between the two. In HSE06, where we tested it, that leaves an error of about 2 meV per atom in an insulator, and up to 20 in a metal. Where both functionals give a crystal no moments and a gap of over 0.15 eV, and r²SCAN shows that the coarser mesh displaces its structure, that is corrected in the same way.", "caveats": ["Holding 4f in the core can leave false steps in formation energy against La and Lu, which keep it in the valence. We haven't measured them in HSEsol. A frozen 4f shell overstates the lanthanides' contraction. In our r²SCAN tests against measured cells, insulators' volumes were typically 2% too large with Pr or Nd and 1 to 2% too small with Dy to Tm, against 0.5% too large with Y, La or Lu.", "Spin–orbit coupling, which is left out, may narrow or close this gap. In our tests on 257 tellurides, pooled over methods from PBE and r²SCAN to hybrids and G₀W₀, it took 0.2 eV off the gap in the median, and up to 0.6.", "HSEsol keeps HSE06's screening length, which HSE06's authors chose partly by its agreement with 13 solids' measured band gaps, and this crystal may have been among them.", "Our PAW files hold the 4f electrons of Nd in the core, as those of a trivalent ion, so its 4f moments and levels are left out unless a method treats that shell by name."]}, "notes": ["Nd is calculated as trivalent, with its 4f electrons held in the core, so their moment and levels are left out. Its PAW file is pslibrary's, regenerated by Quantum ESPRESSO 7.5's atomic code with an added f projector that was set by agreement with VASP.", "Holding 4f in the core can leave false steps in formation energy against La and Lu, which keep it in the valence. We haven't measured them in HSEsol. A frozen 4f shell overstates the lanthanides' contraction. In our r²SCAN tests against measured cells, insulators' volumes were typically 2% too large with Pr or Nd and 1 to 2% too small with Dy to Tm, against 0.5% too large with Y, La or Lu."], "values": {"volume_Å3_per_atom": 31.6, "density_g_per_cm3": 7.06, "formation_energy_eV_per_atom": -1.745, "band_gap_eV": 0.24, "least_direct_gap_eV": 0.24, "magnetic_order_without_4f_moments": "none"}, "structure": {"cell": {"a": 12.195, "b": 4.379, "c": 11.832}, "sites": [["Nd", "4c", 0.0163, 0.25, 0.188], ["Nd", "4c", 0.1969, 0.25, 0.4977], ["Te", "4c", 0.1195, 0.25, 0.9433], ["Te", "4c", 0.2745, 0.25, 0.1991], ["Te", "4c", 0.4584, 0.25, 0.8773]], "relaxed_in": "HSEsol", "starting_structure": "a measured one from the Crystallography Open Database", "before_relaxation": {"space_group": "Pnma", "cell": {"a": 12.186, "b": 4.387, "c": 11.869}, "sites": [["Nd", "4c", 0.0153, 0.25, 0.1876], ["Nd", "4c", 0.196, 0.25, 0.4993], ["Te", "4c", 0.1196, 0.25, 0.9431], ["Te", "4c", 0.274, 0.25, 0.2], ["Te", "4c", 0.4562, 0.25, 0.8764]]}}, "measured": ["Measured at 153 K: a = 12.186 Å, b = 4.387 Å and c = 11.869 Å (Ijjaali and Ibers, Acta Crystallographica C, 2002; COD 2012921). The relaxed volume is 0.4% smaller. In the measured cell, the relaxed fractional coordinates put every atom within 0.03 Å of its measured place."], "notes_on_the_results": {"notes": ["Relaxed Nd₂Te₃: space group Pnma, 20 atoms in the primitive cell, 31.60 Å³ per atom, 7.06 g/cm³", "Neighbours: Nd1 has 7 Te (5 at 3.15, 1 at 3.16 and 1 at 3.24 Å). Nd2 has 8 Te (7 at 3.20 to 3.26 and 1 at 3.66 Å). Te1 has 5 Nd (2 at 3.15, 1 at 3.16 and 2 at 3.20 Å). Te2 has 5 Nd (4 at 3.15 to 3.25 and 1 at 3.66 Å). Te3 has 5 Nd (2 at 3.15, 2 at 3.23 and 1 at 3.26 Å).", "Formation energy: −1.745 eV per atom, from double hcp Nd (space group P6_3/mmc) and trigonal Te (space group P3_121).", "Magnetism: no moments. Nd's 4f moment is left out, since its 4f electrons are held in the core.", "r²SCAN had relaxed the crystal to 33.07 Å³ per atom.", "Band gap (HSEsol): 0.24 eV, direct, at Γ. Spin–orbit coupling, which is left out, may narrow or close this gap. In our tests on 257 tellurides, pooled over methods from PBE and r²SCAN to hybrids and G₀W₀, it took 0.2 eV off the gap in the median, and up to 0.6. On this structure r²SCAN's gap is 0.08 eV, and direct."]}, "run_times": {"this_calculation": ["The learned potential PET-OMat, first guess at the structure, which DFT may not use (20 atoms): 19 s on 4 vCPUs (Intel Xeon).", "Our DFT code, r²SCAN single point, 4 runs (20 atoms): from 8 s (20 k-points, light settings) to 22 s (20 k-points, spin-polarised) on 4 vCPUs (AMD EPYC), summing to 55 s.", "Our DFT code, r²SCAN single point, 4 runs (20 atoms): from 9 s (81 k-points) to 45 s (160 k-points) on 16 vCPUs, summing to 88 s.", "Our DFT code, r²SCAN relaxation (20 atoms, 32 k-points, 5 steps): 23 s on 16 vCPUs (AMD EPYC).", "Our DFT code, HSEsol relaxation (20 atoms, 12 k-points, 6 steps): 15 min on 32 vCPUs (Intel Xeon).", "Our DFT code, r²SCAN single point with band energies, 2 runs (20 atoms, 84 k-points): 31 s (bands at 74 k-points) and 38 s (bands at 4 k-points) on 16 vCPUs (Intel Xeon).", "Our DFT code, HSEsol single point (20 atoms, 24 k-points): 4.6 min on 32 vCPUs (AMD EPYC).", "Our DFT code, HSEsol single point with band energies, 2 runs (20 atoms, 24 k-points, bands at 5 k-points): 4.5 to 6.9 min each on 32 vCPUs (AMD EPYC).", "Together these used 17 vCPU-hours."]}}